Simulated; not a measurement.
{"formula": "MgCdTe2", "space_group": "R3m", "property": "core-level shift in X-ray photoemission", "of": {"line": "Mg 2p", "reference": "magnesium, in space group 194"}, "method": {"name": "r²SCAN without spin–orbit coupling, with a core electron taken out of one atom in a supercell of 64 atoms, and the valence electrons relaxed (ΔSCF). Our own script subtracts the reference crystal's result", "program": "VASP 6.6.1, with our DFT code and pydefect 0.10.1 for a charged supercell's images", "known_error": "In our tests on 31 lines of mostly covalent crystals with a gap and no oxygen or halogen, it missed the measured shifts by 0.3 eV on average, usually too high, and by about 0.9 in diamond, AlN and ZnS, while in ionic oxides most shifts were about 1 eV too high."}, "notes": ["The hole leaves the supercell charged. The screening part includes a correction of +0.26 eV for its periodic images, with the electrons' permittivity of 6.0 to 6.1 that our DFT code gives in r²SCAN.", "Counted from the valence band's top, as the known error's measurements of such crystals are too, a shift tells as much of that top as of the atom's charge. Counted from the Fermi level, as most spectra are, the line would lie higher by up to that top's real distance from the conduction band. The top is r²SCAN's, whose error differs between kinds of state, so a small shift between two crystals with unlike tops may be the functional's.", "If the valence band's top is mainly of the p states of Te, spin–orbit coupling would raise it, and the shift with it, by tenths of an eV.", "A positive shift is a higher binding energy than the reference's. The initial-state part is from the level's depth in the ground state, and the screening part is positive where the hole is screened less well than in the reference. Satellites, vibrations and surfaces are left out.", "The level's depth is from the crystal's own cell, and the screening part from two runs of the supercell with the same settings, with the hole and without. There the hole's atom is a species of its own, and the others may have softer PAW files.", "The reference was calculated at its measured structure.", "The remaining notes are on the crystal's structure and ground state.", "The gap in r²SCAN+rVV10 is typically 20 to 30% too narrow, by our tests.", "With spin–orbit coupling a gap in r²SCAN+rVV10 is usually too narrow, so it needn't be nearer the real one than the gap without."], "values": {"binding_energy_from_the_valence_band_top_eV": 49.85, "binding_energy_shift_eV": 0.35, "initial_state_part_eV": -0.64, "screening_part_eV": 0.99, "counted_from": "the valence band's top", "reference_counted_from": "the Fermi level"}, "structure": {"cell": {"a": 4.585, "c": 22.399}, "sites": [["Mg", "3a", 0, 0, 0], ["Cd", "3a", 0, 0, 0.4986], ["Te", "3a", 0, 0, 0.3725], ["Te", "3a", 0, 0, 0.8755]], "relaxed_in": "r²SCAN+rVV10", "starting_structure": "a calculated one from the Alexandria database"}, "ground_state": {"method": "r²SCAN+rVV10", "program": "our DFT code", "energy_above_hull_meV_per_atom": 2, "magnetic_order": "none"}, "run_times": {"this_property": ["Our DFT code, r²SCAN DFPT permittivity and Born charges with their ground state (4 atoms, 196 k-points, further k-points of its own for the field's response): 54 s on 4 vCPUs (AMD EPYC).", "pydefect, image-charge correction: 1 s on 4 vCPUs (AMD EPYC).", "Its runs, timed or not, include those on its reference."]}}